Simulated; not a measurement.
{"guest": "Cu", "face": "Ir(100)", "about": "Cu in place of Ir, from the face inwards. That bears on whether it gathers at the face of a growing film of Ir, or is buried in it. The real clean face rebuilds into a denser layer, for which this cell has no room.", "method": "Plane-wave PAW DFT in VASP 6.6.1, with its usual datasets at 450 eV. rev-vdW-DF2 made the structures, from the proposals of the learned potential PET-MAD. RPBE, BEEF-vdW and r²SCAN+rVV10 are single points on those, with all lengths scaled to each one's own lattice. The face is an ideal one, in a small cell with no other defect, and energies are electronic unless they say otherwise. The slab is Ir48, 9.6 Å thick with its lowest 16 atoms held, in a cell of 0.60 nm² by 23.2 Å. Its k-mesh is 3×3 for structures and 5×5 for energies, which are extrapolated from a Gaussian smearing of 0.2 eV, and have a dipole correction. The slab's runs have no spin, and each state was tested for a magnet from one start in rev-vdW-DF2. Against rev-vdW-DF2's, lengths are +0.7% in RPBE, +0.6% in BEEF-vdW, -0.4% in r²SCAN+rVV10. The guest is counted from solid Cu, and the atom that it replaces from solid Ir.", "search": "One Ir atom was replaced in each of 3 of its planes. At each site, PET-MAD relaxed 32 starts up to 1.5 Å off the site, and DFT the lowest one or two that stayed within 2.4 Å of it and left the other atoms on theirs. Any structure in which whole planes of the film had slid was set aside, even if lower, since these values are for the unfaulted film. The guest may be lower between the atoms, on top of the face, or where a neighbour has filled the site, none of which is sought here, and nor is any barrier.", "known_errors": ["Our check against measurements, mostly quoted ones, had only lone atoms in pure metals, with no halogen and only two on a lattice site. It added the interstitials' zero-point energies. For the deepest H's energy against the enthalpy of solution in the bulk, in 14 cases (H), rev-vdW-DF2 was off by a mean 0.11 eV (24% of their mean size), and by 21% in the changes between them, which met our mark. The first figure is 42% in RPBE, 52% in BEEF-vdW and 23% in r²SCAN+rVV10. For the face's state against the deepest, beside the enthalpy of segregation, in 15 cases (C, S, Si and H), rev-vdW-DF2 was off by a mean 0.29 eV (23% of their mean size), and by 56% in the changes between them, which missed our mark. The first figure is 25% in RPBE, 25% in BEEF-vdW and 30% in r²SCAN+rVV10. Those on a lattice site were off by 0.70 eV (50%) and 0.75 eV (79%), against measurements that we had marked beforehand as weak.", "In random samples, the differences between a case's states and tops moved by a mean 0.01 eV (1% of their mean size) and at most 0.10 eV, in 174 cases, with two more k-points each way in rev-vdW-DF2. Lone atoms' formation energies then moved by a mean 0.01 eV (1% of their mean size) and at most 0.14 eV, in 171 cases. The Bader charges' grid wasn't tested.", "Our DFT code, a second code with its own datasets, differed on the energies between states and tops by a mean 0.02 eV (1% of their mean size) and at most 0.14 eV, in 122 cases, and in r²SCAN+rVV10 by a mean 0.02 eV (1% of their mean size) and at most 0.15 eV, in 122 cases. It didn't repeat the formation energies.", "On lattice sites, a larger slab moved those differences in rev-vdW-DF2 by a mean 0.11 eV (13% of their mean size) and at most 0.53 eV, in 18 cases, and the formation energies by a mean 0.09 eV (5% of their mean size) and at most 0.59 eV, in 20 cases.", "Between the atoms, a larger slab moved those differences in rev-vdW-DF2 by a mean 0.08 eV (4% of their mean size) and at most 0.37 eV, in 9 cases, and the formation energies by a mean 0.05 eV (4% of their mean size) and at most 0.20 eV, in 9 cases.", "With three times the starts, on the same potential, 1 of 119 states and 1 of 15 tops were new or over 0.05 eV lower."], "sites": [{"site_under_the_outermost_atoms_Å": 0.0, "the_guest_lies": "in the site", "formation_energy_eV": {"rev-vdW-DF2": -0.18, "RPBE": -0.18, "BEEF-vdW": -0.2, "r²SCAN+rVV10": -0.18, "range": "0.02 eV, 11% of their mean size", "signs": "agree"}, "energy_over_that_at_3.8_Å_eV": {"rev-vdW-DF2": -0.71, "RPBE": -0.64, "BEEF-vdW": -0.7, "r²SCAN+rVV10": -0.63, "range": "0.08 eV, 12% of their mean size", "signs": "agree"}, "in_rev-vdW-DF2": {"move_off_the_site_Å": 0.06, "height_over_the_clean_face's_outermost_atoms_Å": 0.06, "nearest_neighbours_Å": {"Ir": [2.68, 2.68, 2.68, 2.68, 2.76, 2.76, 2.76, 2.76]}, "bader_charge_e": 0.25, "largest_move_of_a_film_atom_Å": 0.03, "it_and_its_neighbours_Å": "Cu 0.00 0.00 0.06; Ir -1.92 0.00 -1.82; Ir 0.00 1.92 -1.82; Ir 0.00 -1.92 -1.82; Ir 1.92 0.00 -1.82; Ir -1.95 1.95 0.00; Ir -1.95 -1.95 0.00; Ir 1.95 1.95 0.00; Ir 1.95 -1.95 0.00"}}, {"site_under_the_outermost_atoms_Å": 1.8, "the_guest_lies": "in the site", "formation_energy_eV": {"rev-vdW-DF2": 0.59, "RPBE": 0.53, "BEEF-vdW": 0.53, "r²SCAN+rVV10": 0.51, "range": "0.08 eV, 15% of their mean size", "signs": "agree"}, "energy_over_that_at_3.8_Å_eV": {"rev-vdW-DF2": 0.06, "RPBE": 0.07, "BEEF-vdW": 0.04, "r²SCAN+rVV10": 0.05, "range": "0.03 eV, of values near zero", "signs": "agree"}, "in_rev-vdW-DF2": {"move_off_the_site_Å": 0.1, "height_over_the_clean_face's_outermost_atoms_Å": -1.92, "nearest_neighbours_Å": {"Ir": [2.66, 2.66, 2.66, 2.66, 2.68, 2.68, 2.68, 2.68, 2.74, 2.74, 2.74, 2.74]}, "bader_charge_e": 0.36, "largest_move_of_a_film_atom_Å": 0.06, "it_and_its_neighbours_Å": "Cu 0.00 0.00 -1.92; Ir -1.88 0.00 -0.04; Ir 0.00 1.88 -0.04; Ir 0.00 -1.88 -0.04; Ir 1.88 0.00 -0.04; Ir 1.94 0.00 -3.77; Ir 0.00 -1.94 -3.77; Ir 0.00 1.94 -3.77; Ir -1.94 0.00 -3.77; Ir 1.94 -1.94 -1.84; Ir 1.94 1.94 -1.84; Ir -1.94 1.94 -1.84; Ir -1.94 -1.94 -1.84"}}, {"site_under_the_outermost_atoms_Å": 3.8, "the_guest_lies": "in the site", "formation_energy_eV": {"rev-vdW-DF2": 0.52, "RPBE": 0.46, "BEEF-vdW": 0.49, "r²SCAN+rVV10": 0.45, "range": "0.07 eV, 15% of their mean size", "signs": "agree"}, "in_rev-vdW-DF2": {"move_off_the_site_Å": 0.01, "height_over_the_clean_face's_outermost_atoms_Å": -3.78, "nearest_neighbours_Å": {"Ir": [2.73, 2.73, 2.73, 2.73, 2.73, 2.73, 2.73, 2.73, 2.74, 2.74, 2.74, 2.74]}, "bader_charge_e": 0.32, "largest_move_of_a_film_atom_Å": 0.02, "it_and_its_neighbours_Å": "Cu 0.00 0.00 -3.78; Ir 0.00 1.93 -5.70; Ir -1.93 0.00 -5.70; Ir 1.93 0.00 -5.70; Ir 0.00 -1.93 -5.70; Ir 0.00 -1.92 -1.84; Ir 1.92 0.00 -1.84; Ir -1.92 0.00 -1.84; Ir 0.00 1.92 -1.84; Ir -1.94 -1.94 -3.78; Ir 1.94 -1.94 -3.78; Ir -1.94 1.94 -3.78; Ir 1.94 1.94 -3.78"}}], "run_times": ["rev-vdW-DF2 single points on a crystal at several volumes in VASP, 2 runs (1 atoms): 359 to 406 s each on 16 vCPUs (AMD EPYC).", "RPBE single points on a crystal at several volumes in VASP, 2 runs (1 atoms): 24 to 35 s each on 16 vCPUs (AMD EPYC).", "BEEF-vdW single points on a crystal at several volumes in VASP, 2 runs (1 atoms): 226 to 333 s each on 16 vCPUs (AMD EPYC, Intel Xeon).", "r²SCAN+rVV10 single points on a crystal at several volumes in VASP, 2 runs (1 atoms): 80 to 81 s each on 16 vCPUs (AMD EPYC).", "a search with the learned potential PET-MAD, 4 runs (48 atoms): 33 to 39 s each on 16 vCPUs (AMD EPYC).", "rev-vdW-DF2 relaxation of a slab in VASP, with the learned potential PET-MAD choosing the steps, 5 runs (48 atoms): 438 to 837 s each on 16 vCPUs (AMD EPYC).", "rev-vdW-DF2 single point on a slab in VASP, with Bader's charges by critic2, 4 runs (48 atoms): 347 to 439 s each on 16 vCPUs (AMD EPYC, Intel Xeon).", "RPBE, BEEF-vdW and r²SCAN+rVV10 single points on a slab in VASP, 4 runs (48 atoms): 1,748 to 2,977 s each on 16 vCPUs (AMD EPYC).", "rev-vdW-DF2 test for spin in VASP, 4 runs (48 atoms): 940 to 1,049 s each on 16 vCPUs (AMD EPYC, Intel Xeon)."]}